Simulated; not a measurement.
{"formula": "GdSb", "space_group": "Fm-3m", "property": "relaxed structure and formation energy", "method": {"name": "r²SCAN+rVV10", "program": "dft", "known_error": "On compounds with a large volume per atom in our tests, it missed measured formation enthalpies by 0.06 eV per atom and volumes by 1.7% on average. Its competing phases and elements may have used one too. Put on one zero, their energies agreed within 0.13 meV per atom in nine of ten, but about one magnetic run in fifty ended in another state."}, "notes": ["A learned potential took the relaxation's first steps, and DFT finished it. No distortion of lower symmetry was looked for, except any that an order of spins or orbitals brings, so the crystal may be unstable against one.", "The values with spin–orbit coupling rest on a further run, with no atom moved and the spins started along c. All the others leave it out.", "The hull is built from a list of measured and predicted phases of these elements, in the same method. Most of those were relaxed by a learned potential and then loosely by DFT, which in a few left the potential's cell as it was.", "The states at the Fermi level are averaged over about 0.1 eV.", "Our list of phases has no other structure of this formula, so none was compared."], "caution": "Some of these results are doubtful; see the notes after them.", "structure": {"cell": {"a": 6.236}, "sites": [["Gd", "4a", 0, 0, 0], ["Sb", "4b", 0.5, 0.5, 0.5]], "relaxed_in": "r²SCAN+rVV10", "before_relaxation": {"source": "a measured one from the Crystallography Open Database", "space_group": "Fm-3m", "cell": {"a": 6.217}, "sites": [["Gd", "4a", 0, 0, 0], ["Sb", "4b", 0.5, 0.5, 0.5]]}}, "values": {"formation_energy_eV_per_atom": -1.355, "energy_above_hull_meV_per_atom": 0, "cohesive_energy_eV_per_atom": 4.9, "band_gap_eV": 0.0, "states_at_fermi_level_per_eV_per_atom": 0.12, "unenhanced_sommerfeld_coefficient_mJ_per_K2_per_mol_of_atoms": 0.27, "density_g_per_cm3": 7.64, "volume_Å3_per_atom": 30.31, "magnetic_order": "antiferromagnetic", "kind_of_order_is_decided_in_this_method": true, "net_moment_μB_per_formula_unit": 0.0, "formation_energy_with_spin_orbit_eV_per_atom": -1.361, "band_gap_with_spin_orbit_eV": 0.0, "states_at_fermi_level_with_spin_orbit_per_eV_per_atom": 0.12, "dimensions_of_bonding": 3, "is_polar": false, "nearest_neighbours_Å": {"Gd–Sb": 3.12}, "neighbours": {"Gd": "6 Sb at 3.12 Å [octahedron]", "Sb": "6 Gd at 3.12 Å [octahedron]"}, "lowest_mixture_of_other_formulas": [{"formula": "Gd4Sb3", "space_group": "I-43d", "share_of_atoms": 0.7, "formation_energy_eV_per_atom": -1.25, "structure_is_from": "the Materials Project"}, {"formula": "GdSb2", "space_group": "Cmce", "share_of_atoms": 0.3, "formation_energy_eV_per_atom": -0.888, "structure_is_by_analogy": true}], "energy_above_that_mixture_meV_per_atom": -214}, "measured": ["Measured at an unlisted temperature: a = 6.217 Å (Wyckoff, Crystal Structures, volume 1, 1963; COD 9008639). The relaxed volume is 0.9% larger.", "The measured enthalpy of formation is −1.244 ± 0.021 eV per atom, at 300 K, by calorimetry, taken here to be of the form with space group Fm-3m (Borzone et al., Intermetallics, 2000).", "The measured topological class is trivial, at 1 K, by angle-resolved photoemission, on a (001) surface (Nayak et al., arXiv:1605.06997, 2016).", "The measured magnetic order is antiferromagnetic, in a type-II pattern, with spins alternating along [111], at low temperature (quoted by Larson and Lambrecht, arXiv:cond-mat/0604374, 2006).", "The measured Néel temperature is 24 K (quoted by Inbar et al., arXiv:2208.02648, 2022).", "The measured Weiss temperature is −31.3 K, from the high-temperature susceptibility (quoted by Natali et al., arXiv:1208.2410, 2012).", "The measured position of the lowest empty 4f level is about 5 eV, above the Fermi level, by inverse photoemission (quoted by Doll, arXiv:0801.3152, 2008).", "A measured enthalpy of formation is usually for about 298 K, and from the elements in their standard states. It includes zero-point motion and the heat that the compound and its elements take up from 0 K, which a calculated formation energy leaves out.", "A real order can be non-collinear, or repeat over a longer distance than any of the few arrangements that are calculated.", "Measured: formation enthalpy -262 kJ/mol, or -1.36 eV/atom (300 K).", "Measured: formation enthalpy -65.5 kcal/mol (NaCl type).", "Measured: formation enthalpy -262 kJ/mol (300 K).", "Measured: volume 30.04 Å³/atom (diffraction)."], "notes_on_the_results": {"notes": ["The formation energy is relative to ferromagnetic hcp Gd and rhombohedral Sb.", "The relaxed crystal is itself among the listed phases, one from the Materials Project, and the Materials Project or the COD lists a sample in its space group.", "It has no gap, as the valence and conduction bands overlap, by at least 0.67 eV.", "With spin–orbit coupling it has no gap, as the valence and conduction bands overlap by at least 0.91 eV. Without it there is none, as they overlap by at least 0.67 eV. The two overlaps come from different k-points, so a change in them needn't all be the coupling's.", "r²SCAN+rVV10 can choose the wrong magnetic order in a metal."]}, "run_times": {"relaxation_and_ground_state": ["r²SCAN+rVV10 single point, 6 runs (spin-polarised): from 5 s (2 atoms, 5×5×5 k-mesh) to 12 s (4 atoms, 864 k-points, light settings) on 4 vCPUs (AMD EPYC), summing to 48 s.", "r²SCAN+rVV10 single point (8 atoms, 432 k-points, spin-polarised, light settings): 7 s on 16 vCPUs (AMD EPYC).", "r²SCAN+rVV10 relaxation (2 atoms, 11×11×11 k-mesh, spin-polarised, 4 steps): 8 s on 4 vCPUs (AMD EPYC).", "r²SCAN+rVV10 relaxation, 3 runs (spin-polarised, 4 steps): from 7 s (2 atoms, 15×15×15 k-mesh) to 11 s (2 atoms, 3,456 k-points) on 16 vCPUs (AMD EPYC), summing to 29 s.", "r²SCAN+rVV10 single point with band energies, 3 runs (4 atoms, 1,728 k-points, spin-polarised): from 8 s (bands at 8 k-points) to 20 s (bands at 663 k-points) on 16 vCPUs (AMD EPYC), summing to 39 s.", "r²SCAN+rVV10 single point with density of states (4 atoms, 1,323 k-points, spin-polarised): 8 s on 16 vCPUs (AMD EPYC).", "r²SCAN+rVV10+SOC single point with density of states (4 atoms, 1,323 k-points): 4.1 min on 16 vCPUs (AMD EPYC).", "r²SCAN+rVV10+SOC single point with band energies (4 atoms, 1,323 k-points, bands at 10 k-points): 4.3 min on 16 vCPUs (AMD EPYC).", "Together these used 2.7 vCPU-hours."]}}